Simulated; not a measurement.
{"formula": "Gd2Al", "space_group": "Pnma", "property": "orbital make-up of the electronic states", "method": {"name": "r²SCAN, with Löwdin's projections of the states", "program": "our DFT code", "known_error": "In our tests on 61 crystals, our DFT code and VASP agreed within 0.05 eV on a centre and 1 point on a share nine times in ten, but another choice of orbitals often changes a share by 10 to 60% of itself, and typically moves a centre by 0.1 eV, or by 0.3 for an early metal's d and 0.7 for a metal's p."}, "notes": ["Our DFT code projects the states on free atoms' orbitals, made orthogonal by Löwdin's method, and our own script averages over energy, so counts and shares are approximate.", "A shell's centre is the mean energy of the middle 80% of its filled states, over all its element's atoms, and its marks are the means around their 10% and 90% points. Its count includes its share of the bonds, so a formally empty shell has one too.", "r²SCAN puts Gd's filled 4f states about 3 eV too high, and its empty ones too low.", "Energies are from the Fermi level, and states are counted down to −12 eV, or −17 for Gd 5d and Al 3p. A shell may have gaps between its marks, so its centre is a mean and needn't be a level. Weight in a distant band can pull a mark far out, and the centre too.", "Densities of states are of both spins, and are converged to about 5%, except beside narrow peaks and in dips. Those at the Fermi level are averaged over about 0.1 eV, so beside a steep edge they take in its tail.", "The rest of the states lies in shells that aren't named, such as most elements' outer s, or in no orbital, as between the atoms. Most metals' empty p shells aren't projected on, so their neighbours' counts and shares take in part of that weight.", "The d shell of Gd is wide enough to take in part of the neighbours' states, so its weight in the filled states and at the Fermi level can be too high.", "These states are calculated without spin–orbit coupling, which would split Gd 4f.", "The remaining notes are on the crystal's structure and ground state.", "r²SCAN can choose the wrong magnetic order in a metal."], "structure": {"cell": {"a": 6.646, "b": 5.271, "c": 9.263}, "sites": [["Gd", "4c", 0.0037, 0.25, 0.2304], ["Gd", "4c", 0.2291, 0.25, 0.5823], ["Al", "4c", 0.2382, 0.25, 0.9129]], "relaxed_in": "r²SCAN", "starting_structure": "a calculated one from the Open Quantum Materials Database"}, "values": {"filled_shells": {"Gd 5d": {"electrons_per_atom": 2.2, "centre_eV": -1.29, "lower_mark_eV": -4.0, "upper_mark_eV": -0.2}, "Gd 4f": {"electrons_per_atom": 7.0, "centre_eV": -5.27, "lower_mark_eV": -5.4, "upper_mark_eV": -5.2}, "Al 3p": {"electrons_per_atom": 2.3, "centre_eV": -1.23, "lower_mark_eV": -2.8, "upper_mark_eV": -0.3}}, "states_at_the_fermi_level_per_eV_per_atom": 0.78, "mean_states_per_eV_per_atom_in_ranges_from_the_fermi_level": {"−1.5 to 0 eV": 1.01, "−0.3 to 0 eV": 1.19, "0 to 0.3 eV": 0.58, "0 to 1.5 eV": 0.81}, "shares_at_the_fermi_level_percent": {"Gd 5d": 69, "Al 3p": 23, "Gd 4f": 3, "the rest": 5}, "states_at_the_fermi_level_per_eV_per_atom_of_its_element": {"Gd 5d": 0.81, "Gd 4f": 0.03, "Al 3p": 0.53}}, "ground_state": {"method": "r²SCAN", "program": "our DFT code", "energy_above_hull_meV_per_atom": 40, "magnetic_order": "ferromagnetic"}, "notes_on_the_results": {"notes": ["Within 1.5 eV of the Fermi level the density of states, per eV and atom and averaged over about 0.1 eV, is highest (1.93) at the upper end of that range. Within 1.5 eV of the Fermi level it is lowest (0.45) at +0.75 eV."]}, "run_times": {"this_property": ["Our DFT code, r²SCAN single point with density of states (12 atoms, 168 k-points, 910-point k-mesh for the density of states, spin-polarised): 2.0 min on 16 vCPUs (AMD EPYC)."]}}